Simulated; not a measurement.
{"formula": "KLiO", "space_group": "Cmce", "property": "Bader charges", "method": {"name": "r²SCAN, with Bader's analysis of the density", "program": "our DFT code", "known_error": "In our tests on over 100 crystals, our DFT code's and VASP's mean charges of an element differed by 0.01 e in the median, and by about 0.3 e at most, in perchlorates, where our DFT code's match a calculation with all the electrons."}, "notes": ["A Bader charge is not an oxidation state: in a salt it's usually smaller, and in an alloy it also counts how the atoms share the space.", "Our own script averages the atoms' charges, and gives any maximum of the density on a bond between two like atoms of a non-metal or metalloid to those atoms.", "The remaining notes are on the crystal's structure and ground state.", "The gap in r²SCAN is typically 20 to 30% too narrow, by our tests."], "values": {"mean_charges_e": {"K": 0.77, "Li": 0.86, "O": -1.63}, "mean_basin_volumes_Å3": {"K": 19.6, "Li": 3.2, "O": 20.9}}, "structure": {"cell": {"a": 8.586, "b": 6.357, "c": 6.392}, "sites": [["K", "8d", 0.1771, 0, 0], ["Li", "8f", 0, 0.1249, 0.3739], ["O", "8f", 0, 0.1699, 0.6668]], "relaxed_in": "r²SCAN", "starting_structure": "a calculated one from the Materials Project"}, "ground_state": {"method": "r²SCAN", "program": "our DFT code", "energy_above_hull_meV_per_atom": 8, "magnetic_order": "none"}, "run_times": {"this_property": ["Our DFT code, r²SCAN single point with Bader charges (12 atoms, 192 k-points): 11 s on 4 vCPUs (AMD EPYC)."]}}